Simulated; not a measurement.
{"formula": "TiFeRuSn", "space_group": "F-43m", "property": "Mössbauer parameters", "of": {"nucleus": "119Sn"}, "method": {"name": "r²SCAN", "program": "dft", "known_error": "In our tests its isomer shifts missed 27 measured ones by 0.12 mm/s on average, and its splittings were typically a quarter off, and too large for tin(II)."}, "notes": ["The parameters are for atoms at rest. Velocities are for the γ ray of 23.87 keV. The splitting has the sign of eQVzz, for the excited level's tabulated quadrupole moment Q of −132 mb (Stone, IAEA, INDC(NDS)-0833, 2021).", "The hyperfine field rests on the calculated magnetic order, leaves out its orbital and dipolar parts, and isn't given as a value. At Sb in Pd₂MnSb it was 15% too large (Phys. Rev. C 13, OSTI 7362589).", "The isomer shift is against CaSnO₃ or SnO₂, from the density at the nucleus by a straight line that is fitted to the measured shifts of 27 sites. How well it ranks similar crystals hasn't been tested.", "Spin–orbit coupling is left out, which can move the gradients at and beside Sn. In our tests it moved some heavy elements' by next to nothing, and Bi's in Bi₂Se₃ by over half.", "The gradients are those of the magnetic state, whose order, uneven filling of the orbitals or slight distortion can give a site a gradient or an asymmetry that the structure's symmetry forbids.", "The remaining notes are on the crystal's structure and ground state.", "r²SCAN puts the magnetic metals Cr, Fe and Co too low in energy beside many of their compounds, so one that has been made can seem unstable, most of all where that element is among its competing phases.", "r²SCAN can choose the wrong magnetic order, or give one to a crystal that really has none."], "caution": "The crystal's structure or ground state is in some doubt; see the notes after the results.", "structure": {"cell": {"a": 6.158}, "sites": [["Ti", "4a", 0, 0, 0], ["Fe", "4c", 0.25, 0.25, 0.25], ["Ru", "4d", 0.75, 0.75, 0.75], ["Sn", "4b", 0.5, 0.5, 0.5]], "relaxed_in": "r²SCAN", "starting_structure": "a calculated one from the Open Quantum Materials Database"}, "values": {"sites": {"Sn": {"isomer_shift_mm_per_s": 1.19, "quadrupole_splitting_mm_per_s": 0.01, "Vzz_1e21_V_per_m2": -0.156, "asymmetry": 0, "Vzz_axis": "along ⟨111⟩ (along its bonds to Fe and Ru)", "contact_hyperfine_field_T": null}}}, "ground_state": {"method": "r²SCAN", "program": "dft", "energy_above_hull_meV_per_atom": 83, "magnetic_order": "antiferromagnetic"}, "notes_on_the_results": {"notes": ["At Sn the calculation gives a contact hyperfine field of size 4.5 T.", "By Löwdin's projections, Sn's valence shell holds 1.28 s and 3.09 p electrons, of which the p orbital along the axis of Vzz holds 1.03 electrons, and the two across it 1.03 each on average. These counts move charge from anions to cations, so they compare only between sites with like neighbours, and to about 0.03 electron. In our tests an imbalance of under 0.2 electron followed the gradient poorly. In a few test crystals an s electron was worth about +3.6 mm/s of shift, and a p electron −0.4.", "The structure's symmetry would allow no gradient at Sn, but the magnetic order, or a distortion too slight to be shown, breaks that symmetry.", "The remaining notes are on the crystal's structure and ground state.", "Calculated moments can open a gap as narrow as this crystal's in one that is really a metal, as r²SCAN's do in TaSe₂, though a real gap may also be wider."]}, "run_times": {"this_property": ["r²SCAN single point with electric field gradients (8 atoms, 392 k-points, spin-polarised): 68 s on 4 vCPUs (AMD EPYC).", "r²SCAN single point (8 atoms, 392 k-points, spin-polarised): 90 s on 4 vCPUs (AMD EPYC).", "Together these used 11 vCPU-minutes."]}}